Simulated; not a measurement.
{"formula": "CsBaHgF6", "space_group": "Imma", "property": "band gap", "method": {"name": "HSE06, without phonons or spin–orbit coupling, but for the values that name the coupling", "program": "dft", "known_error": "We have no test on such magnets, and in our tests on 44 magnetic insulators of 3d metals HSE06 missed the measured gap by 0.7 eV on average."}, "notes": ["That is with the moments along c, and is only an estimate, since a magnet's band edges may be other states in the two methods.", "Coordinates of k are in the reciprocal axes of the conventional cell.", "The remaining notes are on the crystal's structure and ground state.", "r²SCAN can choose the wrong magnetic order, or give one to a crystal that really has none."], "structure": {"cell": {"a": 8.315, "b": 8.453, "c": 10.872}, "sites": [["Cs", "4e", 0, 0.25, 0.655], ["Ba", "4c", 0.25, 0.25, 0.25], ["Hg", "4a", 0, 0, 0], ["F", "4e", 0, 0.25, 0.1005], ["F", "4e", 0, 0.25, 0.3849], ["F", "16j", 0.1759, 0.0381, 0.8666]], "relaxed_in": "r²SCAN", "starting_structure": "a calculated one from the Alexandria database"}, "values": {"band_gap_eV": 2.26, "gap_type": "indirect, but nearly direct", "valence_top_at": "zone-boundary point k = (0.5, 0, 0.5)", "conduction_bottom_at": "zone-boundary point k = (0, 0.5, 0.5)", "least_direct_gap_eV": 2.28, "least_direct_gap_at": "zone-boundary point k = (0.5, 0, 0.5)", "band_gap_with_spin_orbit_eV": 2.22, "sizes_of_the_largest_moments_within_atomic_spheres_μB": {"Hg": 0.35, "F": 0.17}}, "ground_state": {"method": "r²SCAN", "program": "dft", "energy_above_hull_meV_per_atom": 29, "band_gap_eV": 0.99, "band_gap_with_spin_orbit_eV": 0.95, "magnetic_order": "antiferromagnetic"}, "notes_on_the_results": {"notes": ["The gap with spin–orbit coupling is HSE06's, less the 0.04 eV that the coupling takes from the gap in r²SCAN on this structure."]}, "run_times": {"this_property": ["HSE06 single point with band energies (18 atoms, 3×3×3 k-mesh, bands at 7 k-points, spin-polarised): 80 s on 16 vCPUs (Intel Xeon)."]}}